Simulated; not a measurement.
{"formula": "Sr4Se3S", "space_group": "P4/mmm", "property": "point defect", "of": {"defect": "interstitial Sr"}, "method": {"name": "r²SCAN+rVV10 supercell at one k-point, searched from several starting structures in PBEsol, corrected for its size, and set against HSE06's band edges", "program": "VASP 6.6.1, with our DFT code for the band edges and the permittivity, and pydefect 0.10.1 for the correction"}, "notes": ["Charges from +2 to 0 were calculated, in a supercell of 48 atoms whose images lie 9.8 Å apart. There, at one mean-value k-point, away from Γ, VASP relaxed seven defect structures with PBEsol, and then, with r²SCAN+rVV10, the best at each charge that the defect held. A relaxation stops, often at its first step in the second functional, once it is predicted to gain under 4 meV more in the first or 8 meV in the second, and that gain is counted. One that runs out of steps may have up to 50 meV left. The size correction (after Kumagai and Oba) uses a static permittivity of 10.3 to 10.5 by axis.", "Only its likeliest places were calculated, so a lower one may have been missed. Only the nearest neighbours are listed, so longer bonds may be left out. HSE06 often makes so wide a gap too narrow, by a few tenths of an eV or, in the widest, by over 2 eV, so levels may lie further from one edge or both than is given, and one just inside the true gap may be missed. The edges' error also passes into the formation energies of charged states, and of those with a shallow or localised carrier.", "The remaining notes are on the crystal's structure and ground state.", "The gap in r²SCAN+rVV10 is typically 20 to 30% too narrow, by our tests."], "caution": "Some of these results are doubtful; see the notes after them.", "structure": {"cell": {"a": 4.377, "c": 12.371}, "sites": [["Sr", "1a", 0, 0, 0], ["Sr", "1b", 0, 0, 0.5], ["Sr", "2h", 0.5, 0.5, 0.2549], ["Se", "1c", 0.5, 0.5, 0], ["Se", "2g", 0, 0, 0.2516], ["S", "1d", 0.5, 0.5, 0.5]], "relaxed_in": "r²SCAN+rVV10", "starting_structure": "a calculated one from the Open Quantum Materials Database"}, "values": {"host_band_gap_eV": 3.1, "stable_charges": [2, 1], "further_charges_may_be_stable": true, "transition_levels": [{"charges": "+2/+1", "above_valence_band_eV": null, "below_conduction_band_eV": null}], "formation_energy_with_fermi_level_at_valence_band_top_eV": {"+2": -1.24, "+1": null}, "formation_energy_with_fermi_level_in_mid_gap_eV": 1.86, "growth_for_these_energies": {"favours_the_defect": "most", "chemical_potentials_from_elements_at_0_K_eV": {"Sr": 0.0}, "in_equilibrium_with": ["the phases into which the crystal would decompose, in its place", "elemental Sr"]}, "opposite_growth": {"chemical_potentials_from_elements_at_0_K_eV": {"Sr": -4.78}, "in_equilibrium_with": ["the phases into which the crystal would decompose, in its place", "elemental Se", "solid SrSe from the Materials Project"], "adds_to_formation_energy_eV": 4.78}}, "ground_state": {"method": "r²SCAN+rVV10", "program": "our DFT code", "energy_above_hull_meV_per_atom": 8, "magnetic_order": "none"}, "notes_on_the_results": {"notes": ["Aligned by the mean electrostatic potential, HSE06's valence-band top lies 0.33 eV below r²SCAN+rVV10's, and its conduction-band bottom 0.19 eV above r²SCAN+rVV10's, whose gap is 2.58 eV with the supercell's settings. Unless it is said below, a deep level stays put while those edges move, so its depth changes by that edge's shift.", "The level (+2/+1) isn't settled: at a charge of +1, the search for a trapped electron found only one that has at most a quarter of its orbital on any one atom, and whose depth this method can't give. Such a carrier can still be a small polaron that one atom shares with its neighbours. By r²SCAN or r²SCAN+rVV10, with the self-interaction taken out, most that we examined had over two thirds of their orbital on seven atoms. It isn't known whether the defect can turn negative.", "At a charge of +2, it has 2 S at 2.69 Å, 2 Se at 2.83 Å and 4 Sr at 3.08 to 3.21 Å.", "At a charge of 0 it or the atoms near it can rearrange, but the best such structure that was found misses being stable by 0.08 eV where it comes nearest: it has 4 Se at 2.79 Å and 4 Sr at 3.08 to 3.11 Å.", "These energies put the crystal 8 meV per atom above its competing phases of other formulas, which is within the functional's error, so it is taken as level with them, which narrows the chemical potentials' range or fixes them.", "These further numbers aren't settled. A state at a charge of +1 isn't counted, since a carrier might trap itself more deeply. If it is counted, then by r²SCAN+rVV10's own states, at +2, +1 and 0, (+2/+1) lies 0.41 eV below the conduction-band bottom, and (+1/0) lies 0.23 eV inside the conduction band. At a charge of +1 the search for a trapped electron found one that is bound by 0.41 eV, but only 23% of it lies on its leading atom. The distortion that traps the electron costs 0.45 eV, so that its light would peak at 2.25 eV.", "Whether a charge more negative than +1 is stable isn't known, since that turns on an energy that this method can't give.", "These numbers aren't settled, and are only for information. With the Fermi level at the valence-band top, the formation energy came out at 1.66 eV or less at a charge of +1 and 4.72 eV or less at 0. A bound isn't a run's energy, but that of the next charge with a weakly bound carrier added.", "With the Fermi level less than 0.62 eV above the valence-band top its energy is below zero, so it would form until it had pushed the Fermi level back.", "Another form of this crystal is 4 meV per atom lower, so this one may be unstable to a distortion that this supercell can't hold."], "on_the_method": {"known_error": "This sort of defect wasn't checked systematically, but donors' levels deeper than 0.1 eV were 0.4 eV from measured ones on average, and anion vacancies' 0.6 eV; formation energies were 0.5 eV off for Schottky and Frenkel pairs, nearly all in halides, and a like calculation of neutral oxygen vacancies was 0.8 eV off."}}, "run_times": {"this_property": ["Our DFT code, r²SCAN single point, 2 runs (8 atoms): 12 s (36 k-points) and 19 s (144 k-points) on 4 vCPUs (Intel Xeon).", "Our DFT code, r²SCAN single point with band energies, 3 runs (8 atoms): from 10 s (36 k-points, bands at 8 k-points) to 16 s (36 k-points, bands at 40 k-points) on 4 vCPUs (Intel Xeon), summing to 39 s.", "Our DFT code, HSE06 single point (8 atoms, 36 k-points): 24 s on 16 vCPUs (Intel Xeon).", "Our DFT code, r²SCAN DFPT Γ-point phonons, permittivity and Born charges with their ground state (8 atoms, 72 k-points, further k-points of its own for the field's response): 55 s on 16 vCPUs (Intel Xeon).", "pydefect, finite-size charge corrections, 11 runs: 2 to 4 s each on 4 vCPUs (Intel Xeon), summing to 29 s.", "Its runs, timed or not, include those on the perfect crystal, and any on an element, but not those behind its hull of competing phases."]}}